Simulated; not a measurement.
{"step": "Rh(acac)(cod)* → Rh(acac)* + cod*", "covered_by": "B*, 37 in the cell, or 23.5 a nm²", "abbreviations": {"acac": "acetylacetonate, C5H7O2", "cod": "1,5-cyclooctadiene, C8H12"}, "face": "Rh(111)", "about": "Part of a network of reactions for the thermal atomic layer deposition of Rh on itself. The slab was cut from the crystal at rev-vdW-DF2's lattice (a = 3.811 Å), and is 6.6 Å thick, with its lowest 50% of atoms held. In rev-vdW-DF2's tests of this slab with Cl, CO and an adatom, a finer k-mesh than the energies' moved an energy of adsorption by up to 0.01 eV (0.6%), a wider cell (where the site was the same) by 0.04 eV (2.1%), and more held layers by 0.06 eV (3.0%), where the percentages are of those energies' mean size. The clean slab has no moment in rev-vdW-DF2, but r²SCAN+rVV10 has a magnetic state that is 3 meV an atom lower, which isn't used.", "method": "Plane-wave PAW DFT in our DFT code. rev-vdW-DF2 made the structures and vibrations, from starts that learned potentials proposed, and r²SCAN+rVV10, optB88-vdW and RPBE are single points on those structures. optB88-vdW is close kin to rev-vdW-DF2, so their agreement shows little. RPBE has no dispersion, so it binds large fragments too weakly, to the slab and to each other. A star marks what is adsorbed. Energies are electronic, with no zero-point energy unless they say so. PET-MAD ran with D3 dispersion. The slab is Rh100, with its lowest 50 atoms held, in a cell of 1.57 nm² by 27.5 Å, with a dipole correction. Its k-mesh is 2×2 shifted for structures and 3×3 for energies, which are extrapolated from a Gaussian smearing of 0.2 eV. Each energy had a search for lower electronic states. rev-vdW-DF2's also tested for a magnet, and the other methods have spin only where it found one. In a bond or a structure the slab's atoms are marked (s) and the layer's (l), and z is from the slab's highest atom under the layer alone. Atoms count as bonded within 1.22 times the sum of their covalent radii plus 0.1 Å, and hollows of different stacking aren't told apart. Wavenumbers are with the slab held still, so by the reduced mass the stretch of a bond to one of its atoms is too low, by up to about half where that atom is much the lighter. The layer is held still too, so the stretch of a heavy atom's bond to one of its light atoms can be several times too low. The layer serves as the surface. Its atoms stay near their places in the lowest arrangement found in which all touch the slab, and none of the slab's moves by over about 1.8 Å. Each energy is taken against that layer alone. Whatever the equation names is added to the whole layer. Whether such a layer would form, or last at a process's temperature, isn't tested here. Each reactant and product is at its lowest found, in a cell of its own with the whole layer.", "the_layer_alone_in_rev-vdW-DF2": {"copies_by_their_bonds": {"B to 3 Rh": 19, "B to 2 Rh": 11, "B to 1 Rh": 7}, "contacts_of_bonding_length_between_copies": {"B–B": 61}}, "search": "The learned potential PET-MAD began 32 scans, and refined the lowest. Another search began from a low pose of Rh(acac)(cod)* that DFT had relaxed. DFT tried only the lowest few paths, and a lower one may exist. Moves between sites are taken to be faster than the step.", "known_errors": ["Against 15 barriers of small molecules on Ru, Rh, Ir and NiAl, derived from measurements (three are those of functionals that match molecular beams, one of them RPBE), the mean absolute error was 0.41 eV (46% of the mean size) in rev-vdW-DF2, 0.50 (55%) in r²SCAN+rVV10, 0.35 (39%) in optB88-vdW and 0.16 (18%) in RPBE. On average rev-vdW-DF2 put the 7 from the gas 0.56 eV (77%) too low, the 5 splittings on the surface 0.29 eV (31%) too low and the 3 recombinations 0.28 eV (22%) too high. In rev-vdW-DF2, 29 differences between them of over 0.2 eV (0.87 on average) were 58% off, and 86% had the right sign. So rev-vdW-DF2 missed our pass mark (0.2 eV and 25%, with differences under 50% off and 85% right in sign). RPBE met it. Trends between faces are barely tested. No measured case had a halogen, a precursor or a large ligand, or was on Mo or a silicide.", "In all 26 whole reactions that were checked against tabulated enthalpies (of metal halides, carbonyls and RuO₄), all four methods put the way from the gaseous precursor to the film too far uphill, by a mean 1.6 to 1.9 eV a molecule (47% to 57% of the mean size). Their spread doesn't show this error, and how it's shared among the steps is unknown.", "That check is of clean faces. Among spectators only two values were checked, water's binding among O on Ru and CO's barrier to burning among O on Rh (with 0.44 of a layer, against the measured 0.5), and the mean absolute error was 0.18 eV (20% of the mean size) in rev-vdW-DF2, 0.33 (37%) in r²SCAN+rVV10, 0.18 (21%) in optB88-vdW and 0.27 (30%) in RPBE. These are too few for a pass.", "A lower arrangement may exist. A fragment that is no step's reactant has seldom had such a start.", "Of 161 random states and tops on covered faces, a search twice as long from another seed found one lower by over 0.1 eV for 29 (18%), by 1.12 eV at most, and only a higher one for 25. It found one for 1 of the 2 that had none.", "In 14 random cases with no spin in the narrower cells, VASP's r²SCAN+rVV10 gave the saddles' heights over their two ends within 0.008 eV of this program's on average (1.0% of their mean size), and 0.04 eV at worst."], "outcome": "On the lowest proposed path DFT couldn't converge this step's saddle, so the barrier is only an estimate, which may be too high or too low. The top is no stationary point: DFT relaxed it with its reacting coordinates held where PET-MAD's path was highest, and with springs on any other bond within the adsorbate that was about to part. ", "in_rev-vdW-DF2": {"apart": {"Rh(acac)(cod)*": "Rh to 2 B; C to 1 B (×2)"}, "at_the_top": {"bonds_to_the_slab_Å": {"Rh1–B(l)": [2.18, 2.32], "C8–B(l)": [1.65]}, "own_bonds_Å": {"C2–C6": 1.5, "Rh1–O7": 2.16, "C6–O7": 1.24, "C6–C8": 1.5, "C8–C10": 1.5, "C10–C11": 1.51, "C10–O15": 1.23, "Rh1–C16": 2.12, "Rh1–C18": 2.17, "C16–C18": 1.41, "C18–C20": 1.52, "C20–C23": 1.54, "Rh1–C26": 2.13, "C23–C26": 1.51, "Rh1–C28": 2.19, "C26–C28": 1.42, "C28–C30": 1.51, "C16–C33": 1.51, "C30–C33": 1.54}, "bader_charge_e": 0.05, "bader_charges_e": {"Rh1": 0.55, "C2": -0.0, "C6": 0.9, "O7": -1.11, "C8": -0.47, "C10": 0.95, "C11": -0.01, "O15": -1.12, "C16": -0.06, "C18": -0.06, "C20": 0.05, "C23": 0.05, "C26": -0.05, "C28": -0.1, "C30": 0.06, "C33": 0.05}, "work_function_eV": {"the_layer_alone": 5.3, "with_it": 3.98}, "wavenumbers_cm-1": "38 47 65 67 89 98 102 106 116 122 127 144 170 183 191 206 232 242 258 285 318 324 345 366 373 447 467 481 493 517 553 559 640 669 678 683 769 785 810 829 838 854 862 878 883 949 954 962 968 979 982 988 995 1012 1054 1066 1070 1139 1141 1158 1165 1177 1200 1213 1226 1281 1286 1316 1318 1322 1332 1339 1352 1355 1398 1405 1410 1417 1418 1419 1435 1450 1463 1471 1585 1655 2897 2898 2922 2935 2947 2954 2968 2969 2974 2989 2990 2992 2996 3017 3019 3030 3044 3055 3060"}}, "notes": ["Rh(acac)(cod)* is bound differently on the clean face (Rh to 2 Rh; C to 1 Rh (×3); O to 1 Rh (×2)), so the two faces' values are of unlike states.", "The clean face's top is no saddle.", "The two faces' tops are bound in unlike ways, so their difference includes a change of path."], "doubts": ["Some of these results are doubtful; see the notes after them."], "notes_on_the_results": {"doubts": ["Rh(acac)(cod)* moves an atom of the slab or the layer by 0.94 Å, so it doesn't simply lie on the face as that was cut.", "In rev-vdW-DF2 1 of 5 starts of Rh(acac)(cod)* didn't stay as they were. The lowest of those left the surface or changed its bonds, 0.33 eV above the given state.", "The top moves distant atoms of the slab or the layer by up to 0.45 Å, so its energy may include a change of the face itself."]}, "run_times": ["a search for a fragment's layers with the learned potential PET-MAD (137 atoms): 9,647 s on 16 vCPUs (Intel Xeon).", "anneals by molecular dynamics, and relaxations with a learned potential, and not DFT (137 atoms): 132 s on one shared H100.", "relaxations with a learned potential, and not DFT (137 atoms): 2 s on one shared H100.", "rev-vdW-DF2 relaxation of a slab in our DFT code, 5 runs (137 atoms): 223 to 568 s each on 16 vCPUs (AMD EPYC, Intel Xeon).", "rev-vdW-DF2 single point on a slab in our DFT code, with a search for lower electronic states, 2 runs (137 atoms): 65 to 3,332 s each on 16 vCPUs (AMD EPYC, Intel Xeon).", "a search for a fragment's poses with the learned potential PET-MAD (172 atoms): 5,333 s on 16 vCPUs (Intel Xeon).", "a search for a step's saddles with the learned potential PET-MAD, 2 runs (172 atoms): 4,280 to 6,519 s each on 16 vCPUs (AMD EPYC, Intel Xeon).", "rev-vdW-DF2 search for a saddle and its ends in our DFT code, with the learned potential PET-MAD choosing the steps, 2 runs (172 atoms): 4,711 to 21,473 s each on 16 vCPUs (AMD EPYC, Intel Xeon).", "a run of our DFT code that needed more memory, 2 runs (137 to 172 atoms): 556 to 1,018 s each on 16 vCPUs (AMD EPYC, Intel Xeon).", "rev-vdW-DF2 single point on a slab in our DFT code, with a search for lower electronic states, 2 runs (137 to 172 atoms): 461 to 1,178 s each on 32 vCPUs (AMD EPYC, Intel Xeon).", "r²SCAN+rVV10 single point on a slab in our DFT code, with a search for lower electronic states, 2 runs (137 to 172 atoms): 564 to 1,872 s each on 16 vCPUs (Intel Xeon).", "optB88-vdW single point on a slab in our DFT code, with a search for lower electronic states, 2 runs (137 to 172 atoms): 390 to 504 s each on 16 vCPUs (Intel Xeon).", "RPBE single point on a slab in our DFT code, with a search for lower electronic states, 2 runs (137 to 172 atoms): 116 to 136 s each on 16 vCPUs (AMD EPYC).", "rev-vdW-DF2 force constants of an adsorbate by finite differences in our DFT code, 6 runs (172 atoms): 1,265 to 6,170 s each on 16 vCPUs (AMD EPYC, Intel Xeon)."]}